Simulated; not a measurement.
{"formula": "MoAs2", "space_group": "C2/m", "property": "surface energy and work function", "of": {"face": "(1 0 -1)", "termination": "As, with As at 0.63 Å and Mo at 1.10 Å beneath it as cut"}, "method": {"name": "r²SCAN on a slab", "program": "dft", "known_error": "In our r²SCAN tests, work functions were 0.2 eV too low on average and up to 0.7 (37 faces of 16 crystals), and five elements' mean surface energies within 21% of measurement; compounds' are untested."}, "notes": ["The surface stress is rough: in our test on one face of a metal, it went from 0.8 to 1.9 N/m with the mesh and the thickness.", "The cut breaks 14.0 Mo–As (2.59 to 2.71 Å) and 7.0 As–As (2.74 Å) bonds per nm², besides 7.0 As–As (2.95 Å) contacts, for the two new faces together.", "The slab is bare and stoichiometric. A learned potential (PET-OMat) chose its cut and starting positions, from which r²SCAN relaxed it. A reconstruction may have been missed, and no other thickness was tried."], "caution": "The crystal's structure or ground state is in some doubt; see the notes after the results.", "structure": {"cell": {"a": 9.066, "b": 3.328, "c": 7.74, "beta": 119.33}, "sites": [["Mo", "4i", 0.1543, 0, 0.2022], ["As", "4i", 0.1457, 0, 0.5316], ["As", "4i", 0.4031, 0, 0.1049]], "relaxed_in": "r²SCAN", "starting_structure": "a measured one from the Crystallography Open Database", "slab": {"atoms": 24, "thickness_A": 14.3, "surface_cell": {"a": 3.33, "b": 8.56, "gamma": 90.0}}}, "values": {"surface_energy_J_per_m2": 0.96, "work_function_eV": 5.06, "tensile_surface_stress_averaged_over_directions_N_per_m": 2.2, "outer_atoms_move_out_from_slab_middle_A": {"As": -0.13}}, "ground_state": {"method": "r²SCAN", "program": "dft", "energy_above_hull_meV_per_atom": 0, "magnetic_order": "none"}, "notes_on_the_results": {"notes": ["The remaining notes are on the crystal's structure and ground state.", "The crystal's relaxation began in space group C2 with 6 atoms in the primitive cell, and ended within 0.03 Å of the higher symmetry of space group C2/m.", "Learned potentials relaxed some other structures of this formula and put them higher, and DFT didn't calculate them, so one may still be lower."]}, "run_times": {"this_property": ["The learned potential PET-OMat, first guess at the structure, which DFT may not use (6 atoms): 9 s on 4 vCPUs (AMD EPYC).", "The learned potential PET-OMat, screening and relaxations of candidate slabs, 3 runs (at most 112 atoms): from 25 s (1 face) to 2.2 min (13 faces) on 16 vCPUs, summing to 3.0 min.", "r²SCAN relaxation in a fixed cell, 3 runs (cell with vacuum): from 18 s (12 atoms, 121 k-points, 7 steps) to 53 s (18 atoms, 66 k-points, 6 steps) on 16 vCPUs (Intel Xeon), summing to 1.7 min.", "r²SCAN single point, 6 runs: from 12 s (12 atoms, 289 k-points, cell with vacuum) to 57 s (6 atoms, 2,261 k-points) on 16 vCPUs, summing to 3.3 min.", "Together these used 2.2 vCPU-hours.", "These runs were for 3 cuts of its faces together."]}}